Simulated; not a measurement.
{"formula": "MnTiO3", "space_group": "P-1", "property": "refractive index and optical absorption", "method": {"name": "r²SCAN+U by independent particles, moved to HSE06's gap, without excitons, local fields, phonons or spin–orbit coupling", "program": "dft", "known_error": "We have no test on magnets, and in our tests on 54 other crystals with direct gaps over 1.2 eV, it missed the refractive index measured below the gap by 3% on average."}, "notes": ["In a magnet one shift for all transitions is crude, and those within an ion's own shell, which colour many such crystals, are missing.", "The onsets share the error of HSE06's gap. In our tests on 44 magnetic insulators of 3d metals, HSE06 missed the measured gap, mostly an edge of absorption, by 0.7 eV on average, and was usually too wide.", "The remaining notes are on the crystal's structure and ground state.", "In our tests on oxides of divalent Mn or Ni, the gap in r²SCAN with a U was mostly too narrow, by up to 1.8 eV.", "r²SCAN+U can choose the wrong magnetic order, or give one to a crystal that really has none."], "caution": "The crystal's structure or ground state is in some doubt; see the notes after the results.", "structure": {"cell": {"a": 3.028, "b": 6.004, "c": 6.659, "alpha": 106.6, "beta": 90.33, "gamma": 104.31}, "sites": [["Mn", "2i", 0.1348, 0.2798, 0.3271], ["Ti", "2i", 0.3533, 0.7069, 0.1827], ["O", "2i", 0.0479, 0.0923, 0.8083], ["O", "2i", 0.282, 0.5692, 0.8673], ["O", "2i", 0.3491, 0.693, 0.4552]], "relaxed_in": "r²SCAN+U (U = 1.7 eV on Mn and 1.4 eV on Ti)", "starting_structure": "a calculated one from the Alexandria database"}, "values": {"refractive_index_at_long_wavelengths": 2.26, "electronic_permittivity": 5.09, "refractive_index_at_589_nm": 2.38, "refractive_index_at_589_nm_by_polarisation": {"nearly perpendicular to the ac plane": 2.24, "along a": 2.36, "at 6° from c": 2.52}, "birefringence_at_long_wavelengths": 0.232, "birefringence_at_589_nm": 0.284, "abbe_number": 12, "onset_of_direct_absorption_at_1_per_μm_eV": 3.14, "onset_above_band_gap_eV": 0.09, "onset_of_direct_absorption_at_10_per_μm_eV": 3.46, "direct_absorption_at_589_nm_per_μm": 0, "efficiency_of_an_ideal_solar_cell_0.5_μm_thick_by_direct_absorption_percent": 3.1}, "measured": ["Measured on MnTiO3 (pyrophanite): refractive index 2.48 (at 589 nm, anisotropic crystal).", "Measured on MnTiO3 (R-3): refractive index 2.48 (at 589 nm, in the basal plane).", "Measured on MnTiO3 (pyrophanite, R-3): refractive index 2.481 (single crystal, at 589 nm, in the basal plane, relative to air).", "Measured on MnTiO3 (pyrophanite, R-3): refractive index 2.441 (single crystal, at 671 nm, in the basal plane, natural mineral).", "Measured on MnTiO3 (pyrophanite, R-3): size of the birefringence 0.27 (at 589 nm)."], "ground_state": {"method": "r²SCAN+U", "program": "dft", "energy_above_hull_meV_per_atom": 61, "magnetic_order": "antiferromagnetic"}, "notes_on_the_results": {"notes": ["Every transition is moved up by 0.91 eV, which makes the least direct gap 3.09 eV, as in HSE06. The band gap in HSE06 is 3.05 eV, and without phonons nothing is absorbed between the two.", "The transition across r²SCAN+U's least direct gap is forbidden or nearly so: its Kane energy 2|p|²/m is under 0.01 eV. The first transition at that point whose mean Kane energy is 1 eV or more lies 2.82 eV higher.", "Some polarisation reaches 1 per μm at 3.11 eV, and at 3.26 eV all of them do, a spread of 0.15 eV. The first polarisation lies at 37° from b and the last at 5° from c, 82° apart.", "Up to 10 eV, the mean ε₂, smoothed by 0.1 eV, has peaks of 5.2 at 3.9 eV and 6.1 at 8.6 eV.", "Sunlight (AM1.5G) offers 1.6 mA/cm² above the band gap of 3.05 eV, of which a film 500 nm thick on a mirror, with no reflection at its front, absorbs 1.2. With only the radiative loss of a perfect absorber with that gap, a film's efficiency would be 3.1%.", "The remaining notes are on the crystal's structure and ground state.", "The crystal lies 61 meV per atom above another structure of this formula, a measured one (COD 9007384) in space group R-3."]}, "run_times": {"this_property": ["HSE06 single point with band energies (20 atoms, 36 k-points, bands at 8 k-points, spin-polarised): 71 s on 16 vCPUs (Intel Xeon).", "r²SCAN+U single point with independent-particle optics (20 atoms, 180 k-points, 183 bands, k·p interpolation between the k-points, spin-polarised): 4.2 min on 16 vCPUs (Intel Xeon).", "r²SCAN+U single point with independent-particle optics (20 atoms, 180 k-points, 1 k-point for the optics, 68 empty bands, spin-polarised): 2.3 min on 16 vCPUs (Intel Xeon).", "Together these used 2.0 vCPU-hours."]}}